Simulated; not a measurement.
{"material": "amorphous SiO₂/largely crystalline HfO₂ with an oxide layer of 50% Nb and 50% Zr", "family": "dipole layers between amorphous silica and largely crystalline hafnia", "design": {"dopant": "Nb", "codopant": "Zr", "share": 50}, "added_cations_1e14_per_cm2": {"Nb": 3.63, "Zr": 3.63}, "method": "Learned potentials made this structure. NEP89 quenched the two films, and PET-MAD relaxed them, and then, with every mass set to 25 u, melted the middle of the stack at 5000 K, held it at 3200 K for 4.5 ps, cooled it to 1400 K in 9 ps and then to 100 K, and relaxed it. r²SCAN at 500 eV (PAW, Γ point, dipole correction) then relaxed it for up to 12 steps, towards 0.12 eV/Å. Atoms tagged 0 stayed where the potentials put them, and those tagged 2 moved as one body. The undoped stacks' and crystalline oxides' values were calculated beforehand in the DFT code, with the same PAW files. A threshold shift is the vacuum step of a blank, which is the same stack with a layer of HfO₂, less this stack's.", "check_against_measurements": "This method missed its check: for six elements, differences between mean shifts were 0.32 V off, where 0.25 was allowed and predicting no change gives 0.44. That supports a large change's direction, and not its size. The other quantities are unchecked. No measured shift was compared for Nb. No measured shift was compared for Zr.", "limits": "There is no silicon channel, gate metal or fixed charge, and the layer was put at the interface by hand. The potentials have no explicit long-range electrostatics. PET-MAD's energies favour large dipoles more than r²SCAN's do, so it probably exaggerates differences between layers. The slab's free faces can set its gap. The melt's height is fixed by an assumed volume for each oxide, which the added thickness mostly repeats.", "note": "This is one small glass. Its step scatters from glass to glass by 0.6 to 1.2 V, depending on the layer, so only the mean of many is a prediction. A state's shares are as the DFT code divides it among the atoms, and another division would give other shares.", "zero_of_the_shifts": "The blank only adds HfO₂ to HfO₂, which should shift nothing, yet its vacuum step lies 0.26 ± 0.05 V from that of the stack with no layer, for an unknown cause. So the zero of these shifts is unsure by about that much, and those from the blank were mostly more negative than the measured ones. This layer's mean shift is negative from the blank and positive from the stack with no layer, so the calculation doesn't show which way it moves a threshold.", "threshold_shift_of_all_cells_V": {"mean": -0.132, "standard_error": 0.067, "cells": 126, "mean_from_the_stack_with_no_layer": 0.133}, "r2SCAN": {"vacuum_step_hafnia_less_silica_eV": -1.716, "slab_gap_eV": 3.565, "highest_filled_state_shares": {"Si": 0.0, "O": 0.95, "Hf": 0.04, "Zr": 0.0, "Nb": 0.01}, "lowest_empty_state_shares": {"Si": 0.0, "O": 0.34, "Hf": 0.06, "Zr": 0.02, "Nb": 0.58}, "threshold_shift_V": 0.312, "largest_force_left_eV_per_angstrom": 0.094, "dopants": {"Nb": {"effective_coordination_number": 4.42, "oxygen_bond_angstrom": 1.91, "share_of_its_oxygens_on_Si": 0.06, "share_of_its_oxygens_on_Hf": 0.71}, "Zr": {"effective_coordination_number": 4.64, "oxygen_bond_angstrom": 2.047, "share_of_its_oxygens_on_Si": 0.29, "share_of_its_oxygens_on_Hf": 0.59}}, "Si_O_Si_bridges": 44, "oxygens_on_one_Si": 8, "O_O_bonds": 0}, "structure_from_the_learned_potentials": {"cell_angstrom": [10.5, 10.5, 29.0], "elements": "Si O Si O O Si Si O Si O O O O Si O Si O O O O Si O Si O O Si Si Si O O O O Si O O Si O O O Si O O O Si O Si O O O O O O O Si Si O O O O O O O Si Si Si O Si O O Si O O O Hf O O O Hf Hf O Hf O O O O O O O O O O Hf O O O Hf O O O Hf O O O O O Hf O O O Hf O Hf O Hf Hf O Hf O O O O O Hf Hf O Hf Hf O O O Hf O Hf Hf O O Hf O O O Hf O Hf Hf Zr O O O O Nb Zr O O O Zr O Zr Nb O O O O O Nb O O O Nb O O", "tags": "00001100011011111111101000011110101011010100110101001100111000000000110012211121221212212221111111212211222122122122121112221111221221122122211111111111111111111111111111", "positions_angstrom": [[4.75, 7.036, 8.391], [2.42, 5.132, 5.645], [0.911, 1.338, 5.91], [9.968, 1.146, 5.141], [8.534, 1.688, 13.887], [7.197, 5.52, 9.071], [4.015, 5.354, 6.023], [6.361, 6.863, 8.601], [9.177, 10.267, 5.574], [10.038, 7.591, 9.314], [6.112, 0.772, 13.786], [8.077, 5.046, 7.744], [1.516, 4.846, 15.578], [4.294, 1.101, 10.729], [6.334, 4.366, 9.888], [0.997, 7.219, 12.3], [2.178, 3.766, 13.044], [0.196, 6.146, 11.368], [4.469, 1.057, 9.12], [1.951, 8.902, 9.31], [1.396, 4.75, 9.064], [4.184, 5.686, 7.632], [3.125, 8.645, 10.452], [8.884, 2.545, 7.856], [4.571, 6.675, 5.234], [6.017, 2.934, 5.998], [1.333, 4.062, 6.238], [7.622, 0.426, 13.335], [2.311, 7.926, 11.672], [6.912, 4.107, 12.596], [3.938, 9.979, 10.995], [9.097, 10.41, 7.214], [1.902, 2.944, 11.637], [2.568, 8.235, 5.254], [3.029, 1.856, 11.333], [8.727, 3.839, 6.882], [0.012, 10.15, 14.619], [7.053, 0.833, 9.408], [7.56, 3.459, 5.793], [9.768, 6.163, 10.057], [10.188, 4.301, 6.245], [5.535, 2.111, 11.246], [1.618, 2.688, 5.404], [0.97, 7.788, 8.606], [1.77, 6.337, 8.813], [8.228, 1.132, 10.46], [4.386, 8.223, 7.33], [8.031, 0.208, 11.776], [6.209, 0.022, 7.25], [9.615, 0.81, 9.674], [0.701, 8.116, 7.072], [10.209, 9.089, 5.053], [1.936, 4.003, 10.397], [1.228, 4.716, 13.956], [6.171, 10.5, 5.62], [0.667, 1.459, 7.51], [8.197, 6.027, 10.256], [0.597, 2.051, 12.005], [4.158, 7.544, 9.818], [5.818, 1.536, 5.158], [7.659, 10.104, 5.044], [1.819, 3.884, 7.76], [4.148, 8.184, 5.708], [5.887, 1.155, 8.359], [1.2, 8.951, 5.768], [4.926, 4.071, 5.605], [9.696, 1.158, 8.1], [5.078, 9.391, 5.118], [10.279, 4.855, 9.22], [6.644, 3.364, 11.185], [1.77, 10.483, 5.78], [5.759, 2.565, 7.568], [4.12, 8.183, 19.959], [4.338, 2.544, 23.532], [0.337, 9.548, 21.944], [6.969, 4.276, 20.274], [8.01, 9.678, 19.063], [5.698, 9.491, 19.576], [7.004, 7.794, 22.429], [8.909, 8.437, 16.525], [4.34, 6.042, 23.531], [3.194, 0.794, 23.954], [9.286, 0.552, 16.996], [5.636, 7.792, 23.901], [7.864, 9.517, 14.1], [0.34, 6.046, 21.943], [5.588, 9.546, 21.945], [6.617, 0.258, 17.179], [0.385, 4.294, 23.898], [8.114, 2.544, 22.14], [8.116, 6.044, 22.138], [2.915, 4.346, 18.829], [5.116, 8.855, 15.338], [9.272, 7.694, 20.122], [4.438, 4.602, 20.112], [5.227, 6.46, 19.696], [1.378, 0.563, 20.217], [4.069, 10.459, 18.711], [8.444, 4.294, 23.951], [0.078, 6.18, 19.81], [5.585, 2.545, 21.945], [3.196, 7.795, 23.953], [1.577, 4.273, 20.33], [6.726, 7.718, 20.343], [0.334, 2.543, 21.941], [9.589, 2.543, 23.528], [3.193, 4.295, 23.956], [6.852, 2.656, 18.239], [5.635, 4.293, 23.901], [9.592, 9.543, 23.532], [0.861, 2.063, 15.531], [9.589, 6.043, 23.529], [0.388, 0.795, 23.9], [8.117, 4.338, 18.528], [1.752, 4.294, 22.428], [2.866, 9.545, 22.141], [3.193, 1.49, 17.5], [5.588, 6.044, 21.944], [8.488, 6.392, 14.169], [1.517, 7.734, 20.324], [9.623, 4.33, 20.001], [8.446, 0.796, 23.956], [4.34, 9.544, 23.53], [7.002, 0.794, 22.43], [3.837, 6.039, 18.13], [0.252, 9.712, 16.591], [9.865, 9.635, 20.158], [0.3, 9.078, 18.546], [2.863, 2.545, 22.143], [2.867, 6.043, 22.141], [5.606, 2.778, 19.904], [5.636, 0.796, 23.903], [1.752, 0.793, 22.426], [2.408, 9.291, 19.213], [6.397, 5.576, 17.986], [8.114, 9.544, 22.148], [1.754, 7.794, 22.427], [1.277, 5.687, 18.038], [8.445, 7.791, 23.955], [0.387, 7.795, 23.9], [7.002, 4.294, 22.427], [1.514, 2.877, 18.069], [9.279, 8.181, 14.445], [0.249, 2.568, 19.793], [8.03, 4.526, 14.251], [10.406, 8.251, 12.821], [8.105, 2.68, 10.871], [6.241, 4.73, 15.287], [3.782, 2.438, 19.185], [5.64, 10.473, 15.504], [7.985, 7.776, 18.207], [6.021, 8.139, 18.074], [9.447, 2.751, 18.148], [3.989, 3.701, 16.968], [0.128, 3.584, 16.487], [8.705, 4.16, 16.247], [0.008, 1.522, 13.833], [5.0, 5.209, 16.535], [0.758, 7.76, 15.744], [9.254, 1.094, 19.936], [10.228, 3.98, 14.028], [4.135, 1.025, 15.854], [1.804, 0.148, 17.433], [8.045, 1.044, 18.235], [2.64, 8.224, 17.519], [1.456, 6.238, 13.507], [9.113, 6.069, 18.239], [2.145, 6.763, 16.591], [3.749, 6.302, 15.603], [6.462, 0.891, 20.181]]}, "structure_after_r2SCAN": {"cell_angstrom": [10.5, 10.5, 29.0], "elements": "Si O Si O O Si Si O Si O O O O Si O Si O O O O Si O Si O O Si Si Si O O O O Si O O Si O O O Si O O O Si O Si O O O O O O O Si Si O O O O O O O Si Si Si O Si O O Si O O O Hf O O O Hf Hf O Hf O O O O O O O O O O Hf O O O Hf O O O Hf O O O O O Hf O O O Hf O Hf O Hf Hf O Hf O O O O O Hf Hf O Hf Hf O O O Hf O Hf Hf O O Hf O O O Hf O Hf Hf Zr O O O O Nb Zr O O O Zr O Zr Nb O O O O O Nb O O O Nb O O", "tags": "00001100011011111111101000011110101011010100110101001100111000000000110012211121221212212221111111212211222122122122121112221111221221122122211111111111111111111111111111", "positions_angstrom": [[4.75, 7.036, 8.391], [2.42, 5.132, 5.645], [0.911, 1.338, 5.91], [9.968, 1.146, 5.141], [8.432, 1.823, 13.862], [7.197, 5.524, 9.061], [4.015, 5.354, 6.023], [6.361, 6.863, 8.601], [9.177, 10.267, 5.574], [10.037, 7.581, 9.304], [6.008, 0.868, 13.672], [8.077, 5.046, 7.744], [1.453, 4.975, 15.572], [4.273, 1.14, 10.721], [6.307, 4.388, 9.856], [0.959, 7.309, 12.287], [2.146, 3.866, 13.048], [0.172, 6.194, 11.389], [4.459, 1.066, 9.113], [1.939, 8.919, 9.296], [1.415, 4.771, 9.053], [4.184, 5.686, 7.632], [3.114, 8.677, 10.436], [8.884, 2.545, 7.856], [4.571, 6.675, 5.234], [6.017, 2.934, 5.998], [1.333, 4.062, 6.238], [7.545, 0.54, 13.312], [2.292, 7.971, 11.657], [6.871, 4.165, 12.553], [3.902, 10.021, 10.992], [9.097, 10.41, 7.214], [1.915, 3.032, 11.633], [2.568, 8.235, 5.254], [3.031, 1.917, 11.363], [8.727, 3.839, 6.882], [-0.086, 10.317, 14.524], [7.047, 0.84, 9.412], [7.56, 3.459, 5.793], [9.768, 6.164, 10.062], [10.188, 4.301, 6.245], [5.526, 2.144, 11.211], [1.618, 2.688, 5.404], [0.97, 7.788, 8.606], [1.781, 6.352, 8.797], [8.226, 1.168, 10.447], [4.386, 8.223, 7.33], [8.046, 0.277, 11.787], [6.209, 0.022, 7.25], [9.615, 0.826, 9.676], [0.701, 8.116, 7.072], [10.209, 9.089, 5.053], [2.002, 4.077, 10.391], [1.188, 4.831, 13.944], [6.171, 10.5, 5.62], [0.667, 1.459, 7.51], [8.197, 6.016, 10.251], [0.57, 2.182, 11.94], [4.152, 7.57, 9.812], [5.818, 1.536, 5.158], [7.659, 10.104, 5.044], [1.819, 3.884, 7.76], [4.148, 8.184, 5.708], [5.887, 1.155, 8.359], [1.2, 8.951, 5.768], [4.926, 4.071, 5.605], [9.696, 1.158, 8.1], [5.078, 9.391, 5.118], [10.302, 4.855, 9.245], [6.622, 3.4, 11.153], [1.77, 10.483, 5.78], [5.759, 2.565, 7.568], [4.051, 8.439, 19.869], [4.268, 2.827, 23.461], [0.268, 9.831, 21.873], [6.893, 4.563, 20.199], [7.942, 9.936, 19.009], [5.637, 9.755, 19.496], [6.934, 8.077, 22.359], [8.875, 8.68, 16.474], [4.271, 6.326, 23.46], [3.125, 1.078, 23.883], [9.237, 0.805, 16.942], [5.567, 8.075, 23.831], [7.77, 9.662, 14.13], [0.27, 6.329, 21.873], [5.518, 9.83, 21.875], [6.56, 0.487, 17.117], [0.315, 4.577, 23.828], [8.044, 2.827, 22.07], [8.046, 6.327, 22.068], [2.848, 4.602, 18.756], [4.953, 9.058, 15.291], [9.207, 7.952, 20.04], [4.369, 4.874, 20.031], [5.167, 6.726, 19.608], [1.315, 0.86, 20.148], [4.009, 10.718, 18.648], [8.374, 4.577, 23.881], [0.011, 6.441, 19.737], [5.516, 2.828, 21.874], [3.126, 8.078, 23.882], [1.516, 4.535, 20.26], [6.654, 7.983, 20.275], [0.265, 2.826, 21.87], [9.52, 2.826, 23.458], [3.124, 4.578, 23.886], [6.794, 2.909, 18.182], [5.566, 4.576, 23.83], [9.523, 9.826, 23.461], [0.753, 2.18, 15.475], [9.519, 6.326, 23.458], [0.318, 1.078, 23.83], [8.056, 4.598, 18.466], [1.683, 4.577, 22.357], [2.796, 9.828, 22.071], [3.152, 1.734, 17.437], [5.519, 6.327, 21.873], [8.454, 6.546, 14.135], [1.437, 8.017, 20.25], [9.556, 4.598, 19.935], [8.377, 1.079, 23.885], [4.27, 9.827, 23.46], [6.933, 1.077, 22.36], [3.774, 6.295, 18.03], [0.2, 9.964, 16.515], [9.791, 9.896, 20.094], [0.226, 9.369, 18.477], [2.794, 2.828, 22.072], [2.797, 6.326, 22.071], [5.536, 3.052, 19.838], [5.566, 1.079, 23.832], [1.683, 1.076, 22.356], [2.347, 9.547, 19.121], [6.328, 5.806, 17.898], [8.045, 9.828, 22.077], [1.685, 8.077, 22.357], [1.228, 5.972, 17.998], [8.376, 8.074, 23.885], [0.317, 8.078, 23.829], [6.932, 4.577, 22.357], [1.45, 3.125, 17.996], [9.238, 8.341, 14.406], [0.19, 2.815, 19.734], [7.952, 4.693, 14.203], [10.368, 8.357, 12.776], [8.087, 2.722, 10.838], [6.156, 4.98, 15.19], [3.721, 2.697, 19.129], [5.572, 10.642, 15.435], [7.939, 8.035, 18.137], [5.968, 8.384, 18.005], [9.38, 2.996, 18.108], [3.946, 3.926, 16.911], [0.034, 3.709, 16.422], [8.615, 4.326, 16.179], [-0.09, 1.68, 13.754], [4.932, 5.44, 16.456], [0.676, 7.968, 15.666], [9.179, 1.354, 19.889], [10.182, 4.111, 13.992], [4.117, 1.252, 15.807], [1.759, 0.398, 17.353], [7.972, 1.294, 18.172], [2.534, 8.47, 17.426], [1.422, 6.356, 13.516], [9.056, 6.321, 18.152], [2.073, 6.981, 16.514], [3.654, 6.502, 15.517], [6.397, 1.161, 20.106]]}, "run_times": ["melt and quench of 2 cells with the learned potential PET-MAD, 64 runs (170 atoms): 2,002 to 7,638 s each on 4 vCPUs (AMD EPYC, Intel Xeon).", "r²SCAN relaxation, 128 runs (170 atoms): 120 to 1,322 s each on 16 vCPUs (AMD EPYC, Intel Xeon).", "HSE06 single point, 4 runs (170 atoms): 693 to 792 s each on 16 vCPUs (AMD EPYC)."]}